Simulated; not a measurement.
{"formula": "RaZn(CO3)F2", "space_group": "P6_3/m", "property": "band gap", "method": {"name": "HSE06, without phonons or spin–orbit coupling, but for the values that name the coupling", "program": "dft"}, "notes": ["The change that spin–orbit coupling makes to the gap is from HSE06 made self-consistent with it.", "The remaining notes are on the crystal's structure and ground state.", "Nearly all the compounds of Ra from which the hull is built are copies of like elements' compounds, so a missing competing phase is likelier than usual."], "structure": {"cell": {"a": 4.907, "c": 10.123}, "sites": [["Ra", "2b", 0, 0, 0], ["Zn", "2c", "1/3", "2/3", 0.25], ["C", "2d", "2/3", "1/3", 0.25], ["O", "6h", 0.3829, 0.1015, 0.25], ["F", "4f", "1/3", "2/3", 0.0513]], "relaxed_in": "r²SCAN", "starting_structure": "a guess, made by putting other elements into another crystal's structure, with its cell estimated from like compounds, by learned potentials and a fit to DFT's volumes"}, "values": {"band_gap_eV": 6.8, "gap_type": "indirect", "valence_top_at": "M", "conduction_bottom_at": "Γ", "least_direct_gap_eV": 6.85, "least_direct_gap_at": "Γ", "band_gap_with_spin_orbit_eV": 6.8, "least_direct_gap_with_spin_orbit_eV": 6.84}, "ground_state": {"method": "r²SCAN", "program": "dft", "energy_above_hull_meV_per_atom": 0, "band_gap_eV": 5.48, "band_gap_with_spin_orbit_eV": 5.48, "magnetic_order": "none"}, "notes_on_the_results": {"on_the_method": {"known_error": "In our tests on 19 crystals other than halides to which it gave over 6 eV, HSE06 missed the measured gap, mostly an edge of absorption, by 0.65 eV on average, and was usually too narrow."}}, "run_times": {"this_property": ["HSE06 single point with band energies (16 atoms, 32 k-points, bands at 3 k-points): 18 s on 16 vCPUs (Intel Xeon).", "HSE06 single point (16 atoms, 32 k-points): 14 s on 16 vCPUs (Intel Xeon).", "HSE06+SOC single point (16 atoms, 32 k-points): 2.9 min on 32 vCPUs (Intel Xeon).", "Together these used 1.7 vCPU-hours."]}}